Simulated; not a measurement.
{"formula": "GePN3", "space_group": "P2_1", "property": "lattice thermal conductivity", "of": {"temperature_K": 600}, "method": {"name": "the phonons' Boltzmann equation with three-phonon, four-phonon and isotope scattering, and wave-like tunnelling between branches, on forces from r²SCAN", "program": "The DFT code, phono3py 4.13 and FourPhonon 1.3, with our own scripts for the force constants", "known_error": "In our test of r²SCAN near 300 K on 44 crystals that are bonded in three dimensions, it lay typically 13% above single crystals' measured values and 50% above polycrystals', and one in ten was off by a factor of 2."}, "notes": ["The conductivity is a mean over directions, for the perfect lattice as it is at 0 K, whether or not that survives to this temperature.", "The force constants were fitted to the forces in 142 randomly displaced supercells, with Born charges found by perturbation theory with r²SCAN.", "The strongest bonds set the cubic forces' share, which says little of a loosely held atom.", "The carriers' medians are weighted by the heat that each mode carries, and that of the free path needn't be the product of the other two. These medians follow whichever modes still carry the heat, so more scattering can raise them.", "Branches are counted from the lowest at each wavevector.", "The phonons' mesh has 891 wavevectors, and a listed mode's share of the heat is that of all its equivalent wavevectors together. The modes nearest Γ also stand for the longer waves that the mesh misses, so their shares, and those of the lowest frequencies, depend on the mesh.", "Tunnelling between branches is in the conductivity, and is left out of the shares of the heat and of the medians.", "The grains' walls are taken to scatter every phonon. The values by axis within one grain include tunnelling.", "The crystal is taken as perfectly ordered, and any mixing of its elements on one kind of site, as in a solid solution, would usually lower the conductivity, and greatly if their masses differ widely.", "An element's sites are numbered in the order in which the structure lists them.", "Wavevectors q are in the reciprocal axes of the conventional cell.", "The remaining notes are on the crystal's structure and ground state.", "The gap in r²SCAN is typically 20 to 30% too narrow, by our tests."], "structure": {"cell": {"a": 5.356, "b": 4.762, "c": 5.384, "beta": 119.51}, "sites": [["Ge", "2a", 0.1813, 0, 0.1927], ["P", "2a", 0.4927, 0.511, 0.1578], ["N", "2a", 0.1746, 0.633, 0.0823], ["N", "2a", 0.2664, 0.0923, 0.5392], ["N", "2a", 0.4295, 0.1683, 0.0763]], "relaxed_in": "r²SCAN", "starting_structure": "a calculated one, made by putting other elements into a structure from the Materials Project or the Crystallography Open Database and relaxing it with the learned potential PET-OMat"}, "values": {"conductivity_W_per_m_K": 24, "conductivity_by_axis_W_per_m_K": {"a": 23, "b": 27, "c": 22}, "principal_conductivities_W_per_m_K": [21, 23, 27], "isotopically_pure_conductivity_W_per_m_K": 24, "conductivity_in_100_nm_grains_W_per_m_K": 11, "conductivity_by_axis_within_one_100_nm_grain_W_per_m_K": {"a": 10, "b": 11, "c": 10}, "frequency_below_which_heat_is_carried_in_100_nm_grains_cm-1": {"50%": 116, "90%": 230}, "percent_of_heat_by_the_lowest_three_branches_in_100_nm_grains": 83, "lattice_thermal_diffusivity_mm2_per_s": 8.2, "isochoric_heat_capacity_MJ_per_m3_K": 2.9, "heat_carriers": {"median_free_path_nm": 130, "median_speed_km_per_s": 4.7, "median_lifetime_ps": 24, "percent_of_heat_capacity_that_carries_half_the_heat": 0.54}, "frequency_below_which_heat_is_carried_cm-1": {"50%": 79, "90%": 164}, "percent_of_heat_by_frequency_cm-1": {"0 to 50": 22, "50 to 75": 21, "75 to 100": 19, "100 to 125": 17, "125 to 150": 10, "150 to 175": 4, "175 to 200": 2, "200 to 225": 1, "over 225": 5}, "percent_of_heat_by_branch": {"1": 31, "2": 39, "3": 22, "4": 2, "5": 1, "6": 1, "7 to 30": 4}, "modes_that_carry_the_most_heat": [{"branch": 2, "at": "q = (0, 1/11, 0)", "equivalent_wavevectors": 2, "frequency_cm-1": 35, "speed_km_per_s": 5.2, "lifetime_ps": 220, "percent_of_heat": 3.1}, {"branch": 3, "at": "q = (0, 1/11, 0)", "equivalent_wavevectors": 2, "frequency_cm-1": 55, "speed_km_per_s": 8.4, "lifetime_ps": 77, "percent_of_heat": 2.9}, {"branch": 2, "at": "q = (0, 1/11, 1/9)", "equivalent_wavevectors": 4, "frequency_cm-1": 56, "speed_km_per_s": 5.6, "lifetime_ps": 83, "percent_of_heat": 2.6}, {"branch": 2, "at": "q = (1/9, 0, 0)", "equivalent_wavevectors": 2, "frequency_cm-1": 43, "speed_km_per_s": 5.2, "lifetime_ps": 150, "percent_of_heat": 2.6}, {"branch": 2, "at": "q = (1/9, 0, −1/9)", "equivalent_wavevectors": 2, "frequency_cm-1": 43, "speed_km_per_s": 5.5, "lifetime_ps": 120, "percent_of_heat": 2.2}, {"branch": 2, "at": "q = (1/9, 1/11, −1/9)", "equivalent_wavevectors": 4, "frequency_cm-1": 51, "speed_km_per_s": 4.7, "lifetime_ps": 96, "percent_of_heat": 2.2}, {"branch": 1, "at": "q = (0, 1/11, 0)", "equivalent_wavevectors": 2, "frequency_cm-1": 25, "speed_km_per_s": 4.3, "lifetime_ps": 220, "percent_of_heat": 2.2}, {"branch": 1, "at": "q = (1/9, 0, 0)", "equivalent_wavevectors": 2, "frequency_cm-1": 36, "speed_km_per_s": 4.8, "lifetime_ps": 130, "percent_of_heat": 2.0}], "heat_capacity_weighted_anharmonic_linewidth_percent_of_frequency": 1.3, "cubic_forces_at_classical_thermal_displacements_percent_of_harmonic": 16, "four_phonon_percent_of_heat_carrying_phonons_scattering": 7, "tunnelling_percent_of_conductivity": 1}, "ground_state": {"method": "r²SCAN", "program": "dft", "energy_above_hull_meV_per_atom": 24, "magnetic_order": "none"}, "notes_on_the_results": {"notes": ["The direction of the lowest principal value lies 10° from the normal to a and b.", "The conductivity would be 8% higher without four-phonon scattering, and 1% lower in the relaxation-time approximation.", "Our own correction for the longest sound waves, which phono3py's mesh samples poorly, gives 16% of the conductivity.", "By the fitted force constants, the lowest optical mode at Γ is 179 cm⁻¹, moving the atoms mostly along a, with 62% of its kinetic energy on Ge and 29% on N (23% on N2); and the lowest mode of the waves that double the cell, at q = (0, 0, 1/2), is 65 cm⁻¹, moving the atoms mostly along a, with 48% of its kinetic energy on Ge, 33% on N (17% on N3 and 13% on N1) and 20% on P. A mode can be low because its atoms are heavy, so these shares needn't show which atom is held most loosely.", "A separate calculation of its harmonic spectrum, by frozen waves, found no imaginary mode at its own wavevectors."]}, "run_times": {"this_property": ["Drawing of randomly displaced supercells: 2 s on 4 vCPUs (Intel Xeon).", "r²SCAN single point, 14 runs (50 atoms): from 7 s (12 k-points) to 12 s (16 k-points) on 16 vCPUs (AMD EPYC), summing to 2.2 min.", "r²SCAN single point, 132 runs: from 7 s (30 atoms, 9 k-points) to 23 s (50 atoms, 9 k-points) on 4 vCPUs (AMD EPYC), summing to 32 min.", "r²SCAN DFPT permittivity and Born charges with their ground state (10 atoms, 96 k-points, further k-points of its own for the field's response): 8 s on 16 vCPUs (AMD EPYC).", "phono3py and FourPhonon, phonon Boltzmann transport with three-phonon scattering and randomly sampled four-phonon processes, after a fit of force constants to given forces (10 atoms, 891 three-phonon q-points): 5.5 min on 16 vCPUs (AMD EPYC).", "Together these used 4.2 vCPU-hours."]}}